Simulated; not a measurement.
{"material": "amorphous Ge₂₂S₇₈", "nominal_atomic_percent": {"Ge": 22.0, "S": 78.0}, "how_its_cells_were_made": "A learned potential (a NEP) cooled 6 melts of about 100 atoms (starting temperature 1200 K) at 0.7 K/ps, under 0.3 GPa, and another, PET-MAD, annealed them. VASP, in r²SCAN+rVV10 without spin, then relaxed each glass's atoms and volume at 0 K. The melts were cooled under a load, which was chosen to bring six trial glasses near their measured densities. So fast a quench leaves more disorder than a real glass has, and the composition may really crystallise or unmix.", "cell": "Number 1 of 6. One cell's values scatter about the glass's.", "atoms_in_the_cell": {"Ge": 22, "S": 78}, "structure": {"method": "A learned potential's quench, last relaxed in r²SCAN+rVV10 by our DFT code.", "cubic_cell_side_angstrom": 13.996, "positions_angstrom": {"Ge": [[10.01, 6.02, 8.51], [2.53, 11.21, 2.4], [12.62, 7.19, 11.66], [0.45, 10.77, 13.71], [13.18, 1.7, 5.71], [1.81, 8.03, 12.49], [7.66, 0.98, 7.21], [5.59, 12.86, 1.75], [13.71, 0.58, 8.34], [1.87, 9.07, 6.37], [13.57, 13.03, 3.24], [9.51, 8.03, 10.94], [6.67, 4.97, 1.44], [4.74, 1.02, 8.93], [3.47, 2.8, 11.63], [8.09, 7.51, 1.58], [3.22, 5.65, 12.06], [7.87, 4.34, 6.6], [7.5, 13.67, 10.49], [13.08, 4.83, 3.87], [7.98, 10.74, 3.01], [5.14, 2.14, 0.58]], "S": [[3.11, 4.33, 6.13], [6.28, 1.52, 10.46], [12.8, 11.22, 4.32], [7.32, 9.56, 1.24], [13.07, 12.96, 10.95], [1.11, 1.07, 6.66], [7.4, 6.34, 13.81], [11.02, 4.47, 3.01], [2.34, 7.07, 10.55], [3.74, 9.99, 3.86], [7.21, 2.38, 13.73], [13.43, 11.51, 6.26], [5.2, 8.77, 6.44], [8.16, 13.2, 8.4], [13.45, 7.06, 3.93], [8.21, 5.37, 9.78], [6.3, 11.85, 11.15], [0.95, 9.8, 1.66], [4.58, 4.21, 1.24], [10.96, 5.7, 1.36], [12.77, 7.85, 5.69], [5.48, 1.46, 6.88], [13.91, 0.71, 11.64], [1.78, 13.16, 3.29], [1.77, 3.99, 12.4], [0.01, 7.03, 13.4], [4.68, 5.61, 5.9], [10.57, 6.6, 12.29], [6.94, 6.38, 3.14], [13.36, 1.97, 10.09], [3.41, 3.08, 4.45], [1.47, 11.29, 6.38], [0.25, 12.62, 9.29], [3.79, 1.16, 13.12], [0.54, 12.97, 0.05], [8.39, 0.37, 5.18], [2.42, 8.46, 4.28], [12.65, 1.04, 3.66], [10.52, 8.14, 8.95], [2.92, 2.13, 9.57], [8.64, 13.67, 1.58], [4.99, 4.45, 11.48], [0.77, 4.15, 2.51], [10.32, 7.58, 1.93], [6.14, 10.53, 7.0], [5.1, 0.93, 2.45], [12.34, 10.13, 13.14], [7.27, 12.86, 0.26], [7.54, 3.44, 4.56], [1.62, 2.63, 3.65], [10.11, 12.74, 12.42], [1.89, 10.21, 12.13], [4.38, 12.51, 10.86], [9.54, 5.83, 6.35], [13.23, 5.92, 9.85], [12.58, 9.43, 11.23], [9.88, 11.41, 10.82], [11.8, 0.81, 7.22], [8.0, 3.16, 1.46], [8.85, 9.94, 11.85], [7.5, 7.22, 10.39], [3.44, 7.13, 13.72], [4.21, 12.84, 8.84], [9.26, 10.46, 6.15], [11.64, 4.72, 9.43], [6.0, 5.28, 7.46], [8.85, 9.29, 4.49], [8.76, 2.77, 7.94], [9.31, 0.46, 11.59], [9.16, 2.17, 4.58], [12.77, 12.95, 1.11], [3.63, 8.62, 7.75], [7.97, 9.79, 7.6], [12.99, 3.93, 5.89], [6.26, 11.97, 3.71], [3.94, 11.76, 0.73], [9.68, 12.07, 2.35], [0.28, 7.67, 7.1]]}}, "density": {"method": "The volume that VASP's r²SCAN+rVV10 gave after the learned potential's quench.", "known_error": "It was about 4% under the measured density in 32 chalcogenide glasses and films.", "g_per_cm3": 2.48}, "thermal_conductivity": {"method": "Calculated by the harmonic theory of Allen and Feldman, in r²SCAN+rVV10 without spin, by our plane-wave PAW DFT code. That relaxed the cell's atoms again at its volume, to 0.003 eV/Å, and found its force constants by perturbation theory, at 300 eV and Γ. They were interpolated to 4×4×4 wavevectors, with the long-ranged forces of the Born charges. A mode's diffusivity sums its couplings to the others by the heat flux, and we gave that sum's delta function a Gaussian's standard deviation of 0.64 meV, which is four spacings of the lower half of the modes. The modes have Bose–Einstein statistics, and the structure is frozen at every temperature. Anharmonicity, the long free paths of sound waves, any electrons' heat and a film's interfaces are left out.", "known_error": "It usually reads low, and it failed its check on changes. For about 35 chalcogenide glasses and films at room temperature, it gave a median of about 0.75 of the measured value, and 0.6 to 1.15 for eight in ten. Most bulk selenides read about 0.7, as did Ge₂Sb₂Te₅, the best-measured film, while one laboratory's films and two Te-rich glasses mostly read high. It followed the changes among bulk Ge–Ga–Se glasses, but among like tellurides it did worse than assuming none. Other temperatures are unchecked, and many such glasses soften or crystallise below 600 K.", "at_300_k_w_per_m_k": 0.173, "along_x_y_and_z_at_300_k_w_per_m_k": [0.154, 0.211, 0.155], "by_temperature_w_per_m_k": {"100 K": 0.143, "150 K": 0.158, "200 K": 0.166, "250 K": 0.171, "300 K": 0.173, "400 K": 0.176, "500 K": 0.178, "600 K": 0.179}}, "dielectric_response": {"method": "Perturbation theory in r²SCAN+rVV10 by our DFT code, on one shifted k-point, with the ions' part from the harmonic modes at Γ. One soft mode can dominate that part in a cell.", "known_error": "These weren't checked against measurements, and defect levels in a quenched cell's gap can inflate them. In 99 chalcogenide cells the electronic constant was a median 6% above that of a method in VASP, and the static one 9%.", "electronic_dielectric_constant": 4.48, "static_dielectric_constant": 5.64, "mean_born_charges_e": {"Ge": 2.43, "S": -0.69}}, "run_times": ["r²SCAN+rVV10 relaxation, perturbation theory with a field and Allen–Feldman sums in our DFT code (100 atoms): 480 s on 16 vCPUs (AMD EPYC)."]}